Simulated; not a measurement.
{"formula": "Cs3Co(NO2)6", "space_group": "Fm-3", "property": "effective masses", "method": {"name": "r²SCAN+U without spin–orbit coupling or phonons, as the bare bands' conductivity masses, averaged over each edge's carriers at 300 K", "program": "The DFT code and BoltzTraP2 26.3.1"}, "notes": ["The distance to the next band is the least at one k-point, among the states within 0.1 eV of the edge.", "Coordinates of k are in the reciprocal axes of the conventional cell.", "The remaining notes are on the crystal's structure and ground state.", "In a compound of low-spin Fe, Co or Ni without moments, the gap in r²SCAN+U can be too wide as well as too narrow."], "caution": "Some of these results are doubtful; see the notes after them.", "structure": {"cell": {"a": 11.222}, "sites": [["Cs", "4a", 0, 0, 0], ["Cs", "8c", 0.25, 0.25, 0.25], ["Co", "4b", 0.5, 0.5, 0.5], ["N", "24e", 0.3262, 0, 0], ["O", "48h", 0, 0.0953, 0.2712]], "relaxed_in": "r²SCAN+U (U = 2.3 eV on Co)", "starting_structure": "a calculated one from the Materials Cloud three-dimensional crystals database, as copied in the data set Massive Atomic Diversity"}, "values": {"electron_mass_mₑ": 8.3, "electron_density_of_states_mass_mₑ": 15, "effective_density_of_conduction_states_at_300_K_per_cm3": 1.4e+21, "conduction_bottom_at": "near k = (1, 0, 0.28)", "distance_to_the_next_conduction_band_eV": 0.0, "hole_mass_mₑ": 3.7, "hole_density_of_states_mass_mₑ": 19, "effective_density_of_valence_states_at_300_K_per_cm3": 2.1e+21, "valence_top_at": "X", "distance_to_the_next_valence_band_eV": 0.0}, "ground_state": {"method": "r²SCAN+U", "program": "dft", "energy_above_hull_meV_per_atom": 93, "magnetic_order": "none"}, "notes_on_the_results": {"notes": ["The conduction band comes within 0.02 eV of its bottom at X too."], "on_the_method": {"known_error": "We have no test on bands as narrow as its electrons' and holes', whose masses depend strongly on the functional and the U, and whose real carriers often hop as small polarons."}}, "run_times": {"this_property": ["r²SCAN+U single point with band energies, 5 runs (22 atoms, 5×5×5 k-mesh): from 8 s (bands at 18 k-points) to 28 s (bands at 320 k-points) on 16 vCPUs (AMD EPYC), summing to 96 s.", "r²SCAN+U single point with band energies (22 atoms, 5×5×5 k-mesh, bands at 2 k-points): 10 s on 4 vCPUs (AMD EPYC).", "BoltzTraP2, band interpolation and Boltzmann transport (22 atoms, 11 bands, 354 irreducible k-points): 7 s on 4 vCPUs (AMD EPYC).", "Together these used 27 vCPU-minutes."]}}